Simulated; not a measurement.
{"formula": "LuBi(BO3)2", "space_group": "R-3", "property": "band gap under pressure", "method": {"name": "r²SCAN, from cells of slightly less and more volume with the shape and atoms relaxed, at 0 K", "program": "dft", "known_error": "In our tests of r²SCAN on nine mostly stiff crystals without moments, the gap's dE/d ln V was on average 1.0 eV from the measured one and its dE/dP 7 meV per GPa, though a soft crystal's error per GPa can be many times that."}, "notes": ["The slopes leave out spin–orbit coupling, which can change them.", "The remaining notes are on the crystal's structure and ground state.", "With spin–orbit coupling a gap in r²SCAN is usually too narrow, so it needn't be nearer the real one than the gap without."], "caution": "Some of these results are doubtful; see the notes after them.", "values": {"gap_slope_with_pressure_meV_per_GPa": null, "gap_slope_with_log_volume_eV": null, "least_direct_gap_slope_with_log_volume_eV": null, "hydrostatic_bulk_modulus_GPa": 138}, "structure": {"cell": {"a": 5.025, "c": 16.617}, "sites": [["Lu", "3a", 0, 0, 0], ["Bi", "3b", 0, 0, 0.5], ["B", "6c", 0, 0, 0.2528], ["O", "18f", 0.0215, 0.2844, 0.7473]], "relaxed_in": "r²SCAN", "starting_structure": "a calculated one, made by putting other elements into a structure from the Materials Project or the Crystallography Open Database and relaxing it with the learned potential PET-OMat"}, "ground_state": {"method": "r²SCAN", "program": "dft", "energy_above_hull_meV_per_atom": 11, "band_gap_eV": 4.39, "band_gap_with_spin_orbit_eV": 3.47, "magnetic_order": "none"}, "notes_on_the_results": {"notes": ["With 2% less and more volume (steps of 0.02 in ln V), and the shape and atoms relaxed, the pressure changes by +2.87 and −2.65 GPa, which is a bulk modulus of 138 GPa. Each 1% of volume changes a by 0.18% and c by 0.64%.", "The r²SCAN gap changes by +71 meV when squeezed and by −79 meV when stretched. Those make no single slope. The squeezed side alone gives a dE/d ln V of −3.53 eV and the stretched side −3.95, and neither counts as a result.", "The least direct gap changes by +74 meV when squeezed and by −86 meV when stretched. Those make no single slope. The squeezed side alone gives a dE/d ln V of −3.72 eV and the stretched side −4.28, and neither counts as a result.", "The remaining notes are on the crystal's structure and ground state.", "Without spin–orbit coupling, a wide gap in r²SCAN of an oxide of Bi is typically within about 10% of the measured edge of absorption."]}, "run_times": {"this_property": ["r²SCAN relaxation in a fixed cell, 5 runs (10 atoms, 320 k-points): from 4 s (1 step) to 6 s (2 steps) on 16 vCPUs (AMD EPYC), summing to 25 s.", "r²SCAN single point with band energies, 3 runs (10 atoms, 81 k-points, bands at 53 k-points): 5 to 6 s each on 4 vCPUs (AMD EPYC), summing to 17 s.", "Together these used 7.8 vCPU-minutes."]}}